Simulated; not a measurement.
{"formula": "K4SiO4", "space_group": "P2_1/c", "property": "refractive index and optical absorption", "method": {"name": "r²SCAN by independent particles, moved to HSE06's gap, without excitons, local fields, phonons or spin–orbit coupling", "program": "dft", "known_error": "In our tests on 54 crystals with direct gaps over 1.2 eV, it missed the refractive index measured below the gap by 3% on average, while Abbe numbers were about a quarter too high, and absorption near the edge was often only half the measured."}, "notes": ["The remaining notes are on the crystal's structure and ground state.", "The gap in r²SCAN is typically 20 to 30% too narrow, by our tests."], "structure": {"cell": {"a": 10.34, "b": 6.404, "c": 10.288, "beta": 112.56}, "sites": [["K", "4e", 0.065, 0.0894, 0.2008], ["K", "4e", 0.1582, 0.6112, 0.0801], ["K", "4e", 0.3699, 0.6701, 0.8894], ["K", "4e", 0.4251, 0.1885, 0.7947], ["Si", "4e", 0.2406, 0.131, 0.9885], ["O", "4e", 0.0887, 0.2325, 0.9709], ["O", "4e", 0.219, 0.4995, 0.3434], ["O", "4e", 0.3028, 0.5244, 0.6281], ["O", "4e", 0.3538, 0.1755, 0.5104]], "relaxed_in": "r²SCAN", "starting_structure": "a measured one from the Crystallography Open Database"}, "values": {"refractive_index_at_long_wavelengths": 1.58, "electronic_permittivity": 2.49, "refractive_index_at_589_nm": 1.59, "birefringence_at_long_wavelengths": 0.006, "birefringence_at_589_nm": 0.007, "abbe_number": 50, "onset_of_direct_absorption_at_1_per_μm_eV": 5.69, "onset_above_band_gap_eV": 1.04, "onset_of_direct_absorption_at_10_per_μm_eV": 6.17, "direct_absorption_at_589_nm_per_μm": 0, "efficiency_of_an_ideal_solar_cell_0.5_μm_thick_by_direct_absorption_percent": 0.0}, "ground_state": {"method": "r²SCAN", "program": "dft", "energy_above_hull_meV_per_atom": 0, "magnetic_order": "none"}, "notes_on_the_results": {"notes": ["Every transition is moved up by 0.98 eV, which makes the least direct gap 4.70 eV, as in HSE06. The band gap in HSE06 is 4.65 eV, and without phonons nothing is absorbed between the two.", "The transition across r²SCAN's least direct gap, at Γ, is forbidden or nearly so: its Kane energy 2|p|²/m is under 0.01 eV. The first transition at that point whose mean Kane energy is 1 eV or more lies 1.00 eV higher.", "Direct absorption that is under 1 per μm, but can still matter in a thick piece, begins at the least direct gap of 4.70 eV.", "The polarisations' onsets lie close together: their spread, from where one reaches 1 per μm to where all do, is 0.04 eV.", "Up to 12 eV, the mean ε₂, smoothed by 0.1 eV, has peaks of 1.1 at 7.1 eV, 1.5 at 7.9 eV and 2.4 at 9.5 eV.", "The onsets share the error of HSE06's gap. In our tests on crystals other than halides to which it gave 4 to 6 eV, HSE06 missed 14 measured band gaps by 0.4 eV on average, nearly always too narrow, and 28 edges of absorption by as much, either way."]}, "run_times": {"this_property": ["HSE06 single point with band energies (36 atoms, 12 k-points, bands at 7 k-points): 37 s on 16 vCPUs (AMD EPYC).", "r²SCAN single point with independent-particle optics (36 atoms, 32 k-points, 16-point k-mesh for the optics, 253 bands, k·p interpolation between the k-points): 33 s on 16 vCPUs (AMD EPYC).", "r²SCAN single point with independent-particle optics (36 atoms, 32 k-points, 1 k-point for the optics, 68 empty bands): 20 s on 16 vCPUs (AMD EPYC).", "Together these used 24 vCPU-minutes."]}}